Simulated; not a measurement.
{"material": "amorphous Hf₇₀Cu₃₀", "nominal_atomic_percent": {"Cu": 30.0, "Hf": 70.0}, "how_its_cells_were_made": "The learned potential PET-MAD-S 1.6 cooled 6 melts of about 100 atoms (starting temperature 2300 to 2700 K) at 18 to 21 K/ps, with its pressure corrected to DFT's, to 45% of their starting temperature, and then to 300 K in a few ps. VASP, in r²SCAN at one k-point, without spin, then relaxed each glass's atoms and volume at 0 K. So fast a quench leaves more disorder than a real glass has, and the composition may really crystallise or unmix.", "cell": "Number 6 of 6. One cell's values scatter about the glass's.", "atoms_in_the_cell": {"Cu": 30, "Hf": 70}, "structure": {"method": "A learned potential's quench, relaxed in r²SCAN by VASP.", "cubic_cell_side_angstrom": 12.394, "positions_angstrom": {"Cu": [[0.62, 2.26, 5.22], [9.87, 5.52, 2.66], [6.42, 1.37, 2.63], [6.48, 8.5, 9.06], [3.32, 3.52, 3.14], [1.48, 1.82, 9.3], [9.43, 6.48, 5.1], [5.46, 6.22, 5.69], [9.94, 8.77, 11.21], [5.52, 3.32, 7.04], [5.92, 1.81, 0.2], [4.75, 8.78, 0.33], [9.07, 0.08, 8.65], [10.46, 1.92, 2.61], [2.65, 10.56, 7.97], [12.35, 5.11, 2.32], [8.16, 12.12, 6.12], [9.47, 7.91, 2.96], [0.21, 5.19, 11.98], [2.15, 3.31, 11.17], [11.12, 0.87, 4.7], [3.3, 2.29, 0.9], [8.79, 1.93, 5.29], [6.15, 2.57, 10.07], [2.79, 10.07, 12.11], [10.04, 5.23, 11.08], [9.63, 11.43, 11.27], [6.93, 6.04, 10.96], [1.63, 6.96, 2.54], [5.9, 6.55, 0.67]], "Hf": [[3.94, 1.01, 11.12], [6.06, 11.25, 3.62], [9.6, 1.85, 10.77], [0.82, 6.9, 7.17], [4.34, 0.36, 8.2], [4.57, 7.34, 10.52], [10.43, 8.25, 6.88], [8.1, 4.39, 6.15], [3.16, 2.36, 5.87], [3.7, 9.81, 2.63], [3.78, 0.91, 3.18], [1.92, 8.59, 9.69], [12.21, 10.04, 11.72], [8.56, 6.9, 0.54], [5.56, 3.97, 1.69], [11.83, 3.58, 9.9], [10.58, 11.42, 6.6], [0.96, 12.03, 4.01], [7.27, 6.14, 3.47], [10.98, 3.9, 4.57], [4.67, 10.39, 10.14], [11.78, 7.04, 10.03], [2.32, 4.72, 1.06], [8.38, 9.49, 4.94], [9.38, 9.99, 1.23], [8.78, 7.01, 9.48], [7.26, 1.66, 7.85], [4.13, 8.38, 7.6], [4.69, 4.45, 11.46], [8.51, 4.0, 9.14], [0.29, 1.66, 12.0], [2.01, 12.12, 1.05], [2.58, 7.81, 4.92], [11.4, 12.08, 1.53], [2.11, 5.6, 9.86], [8.96, 12.19, 3.54], [0.81, 9.77, 6.07], [0.79, 2.39, 2.56], [1.65, 4.88, 4.53], [7.48, 7.48, 6.86], [7.19, 9.28, 11.52], [4.29, 6.58, 2.8], [5.89, 0.99, 5.44], [6.33, 10.67, 7.26], [6.97, 12.33, 10.54], [11.87, 7.08, 4.19], [5.41, 11.56, 0.68], [3.65, 11.2, 5.53], [10.44, 2.31, 7.31], [5.44, 8.71, 4.88], [8.21, 3.24, 3.01], [6.73, 8.8, 2.18], [2.14, 7.58, 0.06], [8.38, 0.74, 0.82], [10.75, 5.29, 7.48], [5.91, 5.46, 8.56], [3.7, 3.16, 8.93], [3.38, 5.47, 6.99], [1.79, 11.75, 10.19], [0.79, 9.53, 2.23], [7.74, 3.76, 12.12], [10.66, 3.71, 0.76], [11.52, 0.26, 9.49], [8.93, 9.95, 8.99], [11.95, 9.95, 8.78], [5.53, 3.9, 4.47], [11.0, 10.07, 3.93], [1.0, 0.27, 7.05], [11.51, 7.38, 0.91], [1.01, 3.76, 7.36]]}}, "density": {"method": "The volume that VASP's r²SCAN gave after the learned potential's quench.", "known_error": "Against 31 measured amorphous metals it was 3% high on average, and its root-mean-square error in a change was 9%.", "g_per_cm3": 12.6}, "resistivity": {"method": "Calculated by the Kubo–Greenwood formula, in r²SCAN without spin, by our plane-wave PAW DFT code, at 500 eV on a shifted 3×3×3 mesh. The formula's delta function is broadened to a half-width of 0.1 eV at 1/e of its height. The conductivity is averaged over the axes. The structure is VASP's relaxed one, with no thermal motion, so the temperature enters only by the Fermi function. Spin–orbit coupling, localisation beyond the cell, and a real sample's impurities, voids and surfaces are left out.", "known_error": "It narrowly missed our bar on 93 measured amorphous metals with under 40% of Mn, Fe and Co. It was about 10% low on average, and the root-mean-square error of the logarithm was 26% (32% among films), against 53% for one constant. By a split made afterwards, the 71 that are based on transition metals give 21% against 28%, with 83% of clearly different pairs in the right order, where our bar is 85%. All ten that measure over 300 µΩ cm came out at 0.4 to 0.7 of that. Only one of the 93 held nitrogen, and none was a boride or phosphide of an early transition metal.", "at_300_k_microohm_cm": 175.0, "at_other_broadenings_microohm_cm": {"0.05 eV": 174.0, "0.2 eV": 176.0, "0.4 eV": 170.0}, "notes_on_the_results": {"cautions": ["Among the checked alloys that were calculated at 100 to 200 µΩ cm, one constant did as well as this method (22%), so a small difference from another such alloy may not be real."]}}, "density_of_states": {"method": "Our sums over the same levels, in r²SCAN without spin, by our plane-wave PAW DFT code, each broadened by exp(−x²/s²) with s = 0.15 eV, and counting both spins.", "known_error": "It wasn't checked against measurements. A measured Sommerfeld coefficient is larger than the bare one, by the electrons' coupling to vibrations and spins.", "at_the_fermi_level_per_ev_and_atom": 0.86}, "run_times": ["r²SCAN ground state and Kubo–Greenwood sums in our DFT code (100 atoms): 685 s on 16 vCPUs (AMD EPYC)."]}